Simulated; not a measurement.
{"formula": "Na2TlNbSe4", "space_group": "Fmm2", "property": "effective masses", "method": {"name": "r²SCAN+rVV10 without spin–orbit coupling or phonons, as the bare bands' conductivity masses, averaged over each edge's carriers at 300 K", "program": "The DFT code and BoltzTraP2 26.3.1", "known_error": "In our tests against HSE06 with spin–orbit coupling, r²SCAN's mean masses were 8% off for the electrons of 12 semiconductors and 13% off for the holes of nine, which were mostly too light."}, "notes": ["A carrier's mass is the harmonic mean over directions.", "The distance to the next band is the least at one k-point, among the states within 0.1 eV of the edge.", "Spin–orbit coupling on its heavy atoms can change the masses markedly.", "Coordinates of k are in the reciprocal axes of the conventional cell.", "The remaining notes are on the crystal's structure and ground state.", "The gap in r²SCAN+rVV10 is typically 20 to 30% too narrow, by our tests."], "structure": {"cell": {"a": 9.934, "b": 10.788, "c": 8.059}, "sites": [["Na", "8b", 0.25, 0.25, 0], ["Tl", "4a", 0, 0, 0.0629], ["Nb", "4a", 0, 0, 0.5609], ["Se", "8c", 0, 0.1898, 0.7221], ["Se", "8d", 0.1909, 0, 0.3785]], "relaxed_in": "r²SCAN+rVV10", "starting_structure": "a calculated one from the Alexandria database"}, "values": {"electron_mass_mₑ": 1.1, "electron_masses_by_direction_mₑ": {"along c": 0.78, "along b": 1.1, "along a": 2.0}, "electron_density_of_states_mass_mₑ": 1.2, "effective_density_of_conduction_states_at_300_K_per_cm3": 3.2e+19, "conduction_bottom_at": "zone-boundary point k = (0, 0, 1)", "distance_to_the_next_conduction_band_eV": 0.45, "hole_mass_mₑ": 0.9, "hole_masses_by_direction_mₑ": {"along c": 0.79, "along a": 0.83, "along b": 1.2}, "hole_density_of_states_mass_mₑ": 1.4, "effective_density_of_valence_states_at_300_K_per_cm3": 4.1e+19, "valence_top_at": "zone-boundary point k = (0, 0, 1)", "distance_to_the_next_valence_band_eV": 0.01}, "ground_state": {"method": "r²SCAN+rVV10", "program": "dft", "energy_above_hull_meV_per_atom": 17, "magnetic_order": "none"}, "run_times": {"this_property": ["r²SCAN+rVV10 single point with band energies (8 atoms, 4×4×4 k-mesh, bands at 58 k-points): 22 s on 4 vCPUs (Intel Xeon).", "r²SCAN+rVV10 single point with band energies, 4 runs (8 atoms, 4×4×4 k-mesh): from 11 s (bands at 262 k-points) to 21 s (bands at 256 k-points) on 16 vCPUs, summing to 62 s.", "BoltzTraP2, band interpolation and Boltzmann transport (8 atoms, 5 bands, 552 irreducible k-points): 5 s on 4 vCPUs (AMD EPYC).", "Together these used 18 vCPU-minutes."]}}